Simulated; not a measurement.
{"series": "Ir in the voids of amorphous equal alloys of Ru", "what_changes": "the other metal", "about": "These values are gathered from the members' own records, and the series may have further members that aren't given here. A pair of members is compared in the methods that have both. The methods disagree on it if two put it in opposite orders, each by more than any stated margin, and it's otherwise too close to tell if one is within that margin. Signs are counted likewise. A percentage is null where the mean size is within the margin. Agreement between methods doesn't show that they're right.", "quantities": [{"quantity": "the mean solution energy of an extra atom that was put into a void, against its element, in eV", "methods_and_checks": ["Plane-wave PAW DFT, on paths that a learned potential proposed, in cells of 100 to 120 atoms that learned potentials quenched. The other methods are single points on them, and PBEsol's and RPBE's are scaled to their own volumes. This missed its check. In 16 scored cases in glasses of metals alone, the main method's mean barrier was on average 48% from the measured activation energy of diffusion (Hahn et al., 1987; Dörner and Mehrer, 1991; Sharma et al., 1994; Faupel et al., 2003; Rigoni et al., 2024), and too low in all, where our mark was 20%. So these single hops' barriers and rates shouldn't be taken for those of long-range diffusion. Changes between guests in one glass were off by a mean of 0.18 eV, or 65% of their measured size, and 8 of the 8 over 0.3 eV had the right sign. Ag's mean barrier in CuZr was 32% over a doubtful measurement that we had set aside beforehand. No solution energy was checked. Sites differ, so in nitrides and carbides a case's mean solution energy has a standard error of about 0.24 eV (34% of its typical size), and its mean barrier one of 0.23 eV (18%). In other hosts those are 0.16 eV (26%) and 0.18 eV (16%)."], "members": [{"member": "amorphous Ru₅₀Ti₅₀", "note": "In 1 of 6 places it took a host atom's site.", "PBEsol": -0.91, "RPBE": -0.9}, {"member": "amorphous Ru₅₀Zr₅₀", "note": "In 1 of 6 places it took a host atom's site.", "r²SCAN": -0.99, "PBEsol": -0.96, "RPBE": -0.95}, {"member": "amorphous Ru₅₀Ta₅₀", "note": "In 3 of 6 places it took a host atom's site. Its record has doubts on 1 of 6 places.", "r²SCAN": -0.36, "PBEsol": -0.28, "RPBE": -0.34}]}, {"quantity": "the mean barrier of the lowest single hop that was found from where it came to rest, in eV", "methods_and_checks": ["Plane-wave PAW DFT, on paths that a learned potential proposed, in cells of 100 to 120 atoms that learned potentials quenched. The other methods are single points on them, and PBEsol's and RPBE's are scaled to their own volumes. This missed its check. In 16 scored cases in glasses of metals alone, the main method's mean barrier was on average 48% from the measured activation energy of diffusion (Hahn et al., 1987; Dörner and Mehrer, 1991; Sharma et al., 1994; Faupel et al., 2003; Rigoni et al., 2024), and too low in all, where our mark was 20%. So these single hops' barriers and rates shouldn't be taken for those of long-range diffusion. Changes between guests in one glass were off by a mean of 0.18 eV, or 65% of their measured size, and 8 of the 8 over 0.3 eV had the right sign. Ag's mean barrier in CuZr was 32% over a doubtful measurement that we had set aside beforehand. No solution energy was checked. Sites differ, so in nitrides and carbides a case's mean solution energy has a standard error of about 0.24 eV (34% of its typical size), and its mean barrier one of 0.23 eV (18%). In other hosts those are 0.16 eV (26%) and 0.18 eV (16%)."], "members": [{"member": "amorphous Ru₅₀Ti₅₀", "note": "In 1 of 6 places it took a host atom's site.", "r²SCAN": 1.28, "PBEsol": 1.36, "RPBE": 1.21}, {"member": "amorphous Ru₅₀Zr₅₀", "note": "In 1 of 6 places it took a host atom's site.", "r²SCAN": 1.11, "PBEsol": 1.2, "RPBE": 1.07}, {"member": "amorphous Ru₅₀Ta₅₀", "note": "In 3 of 6 places it took a host atom's site. Its record has doubts on 1 of 6 places.", "r²SCAN": 1.25, "PBEsol": 1.24, "RPBE": 1.16}], "agreement": {"margin": 0.05, "all methods": {"on_each_member's_sign": {"agree": 3, "disagree": 0}, "on_each_pair's_order": {"agree": 1, "disagree": 0, "too_close_to_tell": 2}}, "PBEsol against r²SCAN": {"on_each_member's_sign": {"agree": 3, "disagree": 0}, "on_each_pair's_order": {"agree": 1, "disagree": 0, "too_close_to_tell": 2}, "mean_difference": 0.0533, "mean_absolute_difference_as_percent_of_the_mean_size": 4.9, "mean_absolute_difference_in_changes_between_members_as_percent_of_their_mean_size": 58.8}, "RPBE against r²SCAN": {"on_each_member's_sign": {"agree": 3, "disagree": 0}, "on_each_pair's_order": {"agree": 2, "disagree": 0, "too_close_to_tell": 1}, "mean_difference": -0.0667, "mean_absolute_difference_as_percent_of_the_mean_size": 5.5, "mean_absolute_difference_in_changes_between_members_as_percent_of_their_mean_size": 29.4}}}, {"quantity": "the mean energy at that hop's top, against the guest's element, in eV", "methods_and_checks": ["Plane-wave PAW DFT, on paths that a learned potential proposed, in cells of 100 to 120 atoms that learned potentials quenched. The other methods are single points on them, and PBEsol's and RPBE's are scaled to their own volumes. This missed its check. In 16 scored cases in glasses of metals alone, the main method's mean barrier was on average 48% from the measured activation energy of diffusion (Hahn et al., 1987; Dörner and Mehrer, 1991; Sharma et al., 1994; Faupel et al., 2003; Rigoni et al., 2024), and too low in all, where our mark was 20%. So these single hops' barriers and rates shouldn't be taken for those of long-range diffusion. Changes between guests in one glass were off by a mean of 0.18 eV, or 65% of their measured size, and 8 of the 8 over 0.3 eV had the right sign. Ag's mean barrier in CuZr was 32% over a doubtful measurement that we had set aside beforehand. No solution energy was checked. Sites differ, so in nitrides and carbides a case's mean solution energy has a standard error of about 0.24 eV (34% of its typical size), and its mean barrier one of 0.23 eV (18%). In other hosts those are 0.16 eV (26%) and 0.18 eV (16%)."], "members": [{"member": "amorphous Ru₅₀Ti₅₀", "note": "In 1 of 6 places it took a host atom's site.", "r²SCAN": 0.31, "PBEsol": 0.45, "RPBE": 0.31}, {"member": "amorphous Ru₅₀Zr₅₀", "note": "In 1 of 6 places it took a host atom's site.", "r²SCAN": 0.12, "PBEsol": 0.24, "RPBE": 0.11}, {"member": "amorphous Ru₅₀Ta₅₀", "note": "In 3 of 6 places it took a host atom's site. Its record has doubts on 1 of 6 places.", "r²SCAN": 0.88, "PBEsol": 0.96, "RPBE": 0.82}], "agreement": {"margin": 0.05, "all methods": {"on_each_member's_sign": {"agree": 3, "disagree": 0}, "on_each_pair's_order": {"agree": 3, "disagree": 0}}, "PBEsol against r²SCAN": {"on_each_member's_sign": {"agree": 3, "disagree": 0}, "on_each_pair's_order": {"agree": 3, "disagree": 0}, "mean_difference": 0.113, "mean_absolute_difference_as_percent_of_the_mean_size": 26.0, "mean_absolute_difference_in_changes_between_members_as_percent_of_their_mean_size": 7.9}, "RPBE against r²SCAN": {"on_each_member's_sign": {"agree": 3, "disagree": 0}, "on_each_pair's_order": {"agree": 3, "disagree": 0}, "mean_difference": -0.0233, "mean_absolute_difference_as_percent_of_the_mean_size": 5.3, "mean_absolute_difference_in_changes_between_members_as_percent_of_their_mean_size": 7.9}}}]}